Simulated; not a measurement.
{"formula": "Sr2Mn2O5", "space_group": "Ima2", "property": "Bader charges", "method": {"name": "r²SCAN+U (U = 1.7 eV on Mn), with Bader's analysis of the density", "program": "our DFT code", "known_error": "In our tests on over 100 crystals, our DFT code's and VASP's mean charges of an element differed by 0.01 e in the median, and by about 0.3 e at most, in perchlorates, where our DFT code's match a calculation with all the electrons."}, "notes": ["Sites are numbered by element in the order of the structure's list, and are given only where an element's atoms differ by 0.05 e or more.", "A Bader charge is not an oxidation state: in a salt it's usually smaller, and in an alloy it also counts how the atoms share the space.", "Our own script averages the atoms' charges, and gives any maximum of the density on a bond between two like atoms of a non-metal or metalloid to those atoms.", "The remaining notes are on the crystal's structure and ground state.", "In our tests on oxides, the gap in r²SCAN with a U missed measured ones by 0.5 eV on average, and was about as often too wide as too narrow.", "r²SCAN+U can choose the wrong magnetic order, or give one to a crystal that really has none."], "caution": "The crystal's structure or ground state is in some doubt; see the notes after the results.", "structure": {"cell": {"a": 16.748, "b": 5.357, "c": 5.366}, "sites": [["Sr", "8c", 0.1107, 0.0049, 0], ["Mn", "4a", 0, 0, 0.4989], ["Mn", "4b", 0.25, 0.564, 0.9584], ["O", "4b", 0.25, 0.5951, 0.6061], ["O", "8c", 0.0007, 0.7494, 0.748], ["O", "8c", 0.1415, 0.0067, 0.5043]], "relaxed_in": "r²SCAN+U (U = 1.7 eV on Mn)", "starting_structure": "a calculated one from the Materials Project"}, "values": {"mean_charges_e": {"Sr": 1.6, "Mn": 1.74, "O": -1.34}, "charges_of_unlike_sites_e": {"Mn1": 1.81, "Mn2": 1.67, "O1": -1.31, "O2": -1.32, "O3": -1.37}, "mean_basin_volumes_Å3": {"Sr": 15.8, "Mn": 9.5, "O": 14.0}}, "ground_state": {"method": "r²SCAN+U", "program": "our DFT code", "energy_above_hull_meV_per_atom": 50, "magnetic_order": "ferrimagnetic"}, "notes_on_the_results": {"notes": ["The remaining notes are on the crystal's structure and ground state.", "The crystal lies 50 meV per atom above another structure of this formula, a measured one (COD 1001352) in space group Pbam.", "In its magnetic order, a distortion shifts atoms by up to 0.03 Å, which is averaged out in the structure that is given."]}, "run_times": {"this_property": ["Our DFT code, r²SCAN+U single point with Bader charges (18 atoms, 392 k-points, spin-polarised): 2.0 min on 16 vCPUs (AMD EPYC)."]}}